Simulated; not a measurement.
{"formula": "Ag2GeF6", "space_group": "P2_1/c", "property": "Seebeck coefficient against doping and temperature", "of": {"carriers": "holes"}, "method": {"name": "Boltzmann equation at a constant relaxation time, on r²SCAN's bands with spin–orbit coupling", "program": "The DFT code and BoltzTraP2 26.3.1", "known_error": "In our only tests with gaps over 1 eV in r²SCAN, on three oxides and TiCoSb, whose gaps reach 2.2 eV, it fell short of all 14 measured coefficients, typically by a third."}, "notes": ["BoltzTraP2 interpolated the bands from 128 k-points that symmetry leaves distinct, and misses further points near the edges by about 1 meV.", "Each mass is that of one parabolic band with as many holes and the same conductivity or Seebeck coefficient.", "The values without an axis are for grains of all orientations side by side. In so low a symmetry the axes are the conductivity's principal ones, which are found anew at each doping and temperature.", "While one sign of carrier conducts, the coefficient depends on how the relaxation time changes with energy, and not on its length. The second set of values has scattering in proportion to the density of states, which in doped crystals missed measurements by more, nearly always falling short, and sometimes had the wrong sign.", "Doping only moves the Fermi level in the static crystal's bands, which is crude at 10²¹ per cm³. Phonon drag and polarons are left out, and whether the crystal can be so doped or so heated isn't calculated.", "The remaining notes are on the crystal's structure and ground state.", "The crystal lies 6 meV per atom above another structure of this formula, one from Alexandria in space group P2_1/c too but with its atoms arranged differently.", "r²SCAN puts Cu's and Ag's filled d levels too high, so such a compound's gap is typically 1 to 2 eV too narrow, and can close."], "caution": "Some of these results are doubtful; see the notes after them.", "values": {"net_doping_per_cm3": [1e+18, 1e+19, 1e+20, 1e+21], "seebeck_coefficient_microvolt_per_K": {"300 K": [820, 621, 423, 226], "600 K": [895, 696, 498, 300], "900 K": [933, 735, 536, 338]}, "seebeck_coefficient_with_scattering_by_density_of_states_microvolt_per_K": {"300 K": [769, 571, 373, 177], "600 K": [861, 663, 464, 267], "900 K": [911, 713, 515, 317]}, "seebeck_coefficient_by_axis_microvolt_per_K": {"best conducting": {"300 K": [815, 617, 418, 219], "600 K": [917, 718, 520, 323], "900 K": [950, 751, 553, 355]}, "second": {"300 K": [827, 629, 431, 237], "600 K": [866, 668, 470, 270], "900 K": [899, 701, 503, 304]}, "third": {"300 K": [813, 614, 416, 220], "600 K": [897, 698, 500, 303], "900 K": [946, 747, 549, 352]}}, "conductivity_over_relaxation_time_1e18_per_ohm_m_s": {"300 K": [0.00047, 0.0047, 0.047, 0.42], "600 K": [0.00022, 0.0022, 0.022, 0.21], "900 K": [0.00015, 0.0015, 0.015, 0.14]}, "conductivity_over_relaxation_time_by_axis_1e18_per_ohm_m_s": {"best conducting": {"300 K": [0.00059, 0.0059, 0.059, 0.54], "600 K": [0.00029, 0.0029, 0.029, 0.28], "900 K": [0.00022, 0.0022, 0.022, 0.22]}, "second": {"300 K": [0.00056, 0.0056, 0.055, 0.5], "600 K": [0.00024, 0.0024, 0.024, 0.22], "900 K": [0.00014, 0.0014, 0.014, 0.13]}, "third": {"300 K": [0.00026, 0.0026, 0.026, 0.23], "600 K": [0.00012, 0.0012, 0.012, 0.11], "900 K": [8.3e-05, 0.00083, 0.0083, 0.081]}}, "fermi_level_below_the_valence_band_top_eV": {"300 K": [-0.21, -0.15, -0.09, -0.02], "600 K": [-0.47, -0.35, -0.23, -0.11], "900 K": [-0.74, -0.56, -0.38, -0.2]}, "conductivity_mass_in_electron_masses": {"300 K": [60, 60, 60, 67], "600 K": [130, 130, 130, 140], "900 K": [190, 190, 190, 200]}, "seebeck_mass_in_electron_masses": {"300 K": [12, 12, 12, 12], "600 K": [11, 11, 11, 11], "900 K": [10, 10, 10, 9.9]}, "highest_power_factor_over_relaxation_time_1e10_W_per_m_K2_s": {"300 K": 2.2, "600 K": 1.9, "900 K": 1.6}, "doping_at_that_power_factor_per_cm3": {"300 K": 1e+21, "600 K": 1e+21, "900 K": 1e+21}, "seebeck_coefficient_at_that_power_factor_microvolt_per_K": {"300 K": 226, "600 K": 300, "900 K": 338}, "gap_of_these_bands_eV": 2.54}, "structure": {"cell": {"a": 5.76, "b": 5.705, "c": 9.539, "beta": 125.2}, "sites": [["Ag", "4e", 0.2754, 0.0441, 0.761], ["Ge", "2a", 0, 0, 0], ["F", "4e", 0.1223, 0.0342, 0.2206], ["F", "4e", 0.2257, 0.7463, 0.0575], ["F", "4e", 0.2872, 0.1852, 0.0399]], "relaxed_in": "r²SCAN", "starting_structure": "a calculated one from the Alexandria database"}, "ground_state": {"method": "r²SCAN", "program": "dft", "energy_above_hull_meV_per_atom": 6, "magnetic_order": "none"}, "notes_on_the_results": {"notes": ["The holes are so heavy that they may hop rather than move in bands, which the calculation assumes.", "The bands have a gap of 2.54 eV, against a gap of 2.65 eV without spin–orbit coupling.", "Within 0.3 eV of their top, the valence bands have maxima at the zone-boundary point k = (0.5, 0, 0) (one valley), at the zone-boundary point k = (0.5, 0, −0.5) (one valley, 0.04 eV lower), at the zone-boundary point k = (0, 0.5, 0.5) (one valley, 0.08 eV lower), at the zone-boundary point k = (0, 0, 0.5) (one valley, 0.10 eV lower) and further off at other points. Here k is in the reciprocal axes of the conventional cell. Valleys with a barrier of under 15 meV between them count as one.", "The highest power factor is sought among the dopings of 10¹⁷ to 10²¹ per cm³ that give the coefficient the carriers' own sign, and leave the Fermi level within 0.5 eV of the gap. At 300, 600 and 900 K it is still rising at one of those limits."]}, "run_times": {"this_property": ["r²SCAN+SOC single point with band energies, 3 runs (18 atoms, 36 k-points): from 12 s (bands at 48 k-points) to 56 s (bands at 80 k-points) on 16 vCPUs, summing to 1.7 min.", "BoltzTraP2, band interpolation and Boltzmann transport (18 atoms, 22 bands, 128 irreducible k-points): 8 s on 4 vCPUs (Intel Xeon).", "BoltzTraP2, band interpolation and search for valleys (18 atoms, 22 bands, 128 irreducible k-points): 3 s on 4 vCPUs (Intel Xeon).", "Together these used 27 vCPU-minutes."]}}